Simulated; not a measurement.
{"formula": "Zr3TiN4", "space_group": "Pm-3m", "property": "optical response and colour of a metal", "method": {"name": "r²SCAN", "program": "dft", "known_error": "In our tests on 21 metals, its reflectance near 633 nm missed the measured one by 4 percentage points in the median, but by 19 to 28 in copper, TiN and AuAl₂, and in an earlier test by 38 in VN."}, "notes": ["The spectrum is that of independent particles, without local fields or spin–orbit coupling. The free electrons' damping isn't calculated, but taken as 0.1 eV. The transitions between bands are smeared by 0.1 eV, and their lifetimes, which would smooth peaks and dips, are left out.", "A reflectance is a flat surface's at normal incidence, and the colour is that of its mirror reflection in daylight. They and ε are means over polarisations. The film is free-standing and has that mean ε, and the sunlight is AM1.5G. The sphere is far smaller than the wavelength, and a value for a range is a mean over photon energy.", "These are the figures of the magnetic order that is given, and can change much with that order. The plasma energy and colour can be far off if the moments are false. Its magnetic order, with its orbitals, has less symmetry than the structure, and so adds to any difference between polarisations. Domains, or warmth, would average that part out.", "The lowest plasmon is taken as the first energy at which ε₁ rises through zero with an ε₂ under 2, or under 5 if that zero is sharp. The strongest peak of energy loss can lie far higher."], "caution": "The crystal's structure or ground state is in some doubt; see the notes after the results.", "values": {"unscreened_plasma_energy_of_free_electrons_eV": 7.1, "least_unscreened_plasma_energy_over_polarisations_eV": 6.71, "polarisation_of_plasmon_and_onset": "in the direction in which the crystal conducts best", "lowest_plasmon_eV": 3.03, "interband_onset_eV": null, "width_of_clear_window_above_plasmon_eV": 0.0, "reflectance_percent": {"450 nm": 47, "550 nm": 90, "633 nm": 92, "650 nm": 92}, "permittivity_at_633_nm": {"ε1": -12, "ε2": 2.0}, "interband_ε2": {"0.5 eV": 47, "0.75 eV": 14, "1 eV": 7.1, "1.25 eV": 5.2, "1.5 eV": 4.5, "2 eV": 1.2, "3 eV": 1.7, "5 eV": 5.9}, "plasmonic_quality_−ε1/ε2_at_633_nm": 6.2, "colour_CIELAB": {"L*": 95, "a*": -10, "b*": 31, "C*": 33}, "sunlight_absorbed_by_an_opaque_piece_percent": 17, "daylight_through_a_10_nm_film_percent": 71, "absorption_of_a_small_sphere_in_water_um2_per_um3": {"400 to 700 nm": 58, "700 to 1350 nm": 1.3}, "mean_interband_ε2_from_800_to_2500_nm": 12}, "structure": {"cell": {"a": 4.517}, "sites": [["Zr", "3c", 0, 0.5, 0.5], ["Ti", "1a", 0, 0, 0], ["N", "1b", 0.5, 0.5, 0.5], ["N", "3d", 0.5, 0, 0]], "relaxed_in": "r²SCAN", "starting_structure": "an ordered model of a disordered alloy, made by putting other elements into a structure from the Materials Project or the Crystallography Open Database and relaxing it with the learned potential PET-OMat"}, "ground_state": {"method": "r²SCAN", "program": "dft", "energy_above_hull_meV_per_atom": 63, "magnetic_order": "antiferromagnetic", "kind_of_order_is_decided_in_this_method": false}, "notes_on_the_results": {"notes": ["The free electrons' plasma energy is 7.10 eV (7.8 along a, 6.7 along c and 6.7 along b). The plasmon is given for light polarised in the direction in which the crystal conducts best. With the transitions between bands, the lowest plasmon lies at 3.03 eV, where that polarisation's ε₁ rises through zero and ε₂, with the free electrons' part, is 1.9.", "For light polarised in the direction in which the crystal conducts best, the ε₂ of the transitions between bands is already over 1 at 0.3 eV, the lowest energy that is looked at, so no onset is given. But it falls under 1 higher up. Counting only energies below 5 eV, it stays there longest from 2.10 eV, and that stretch ends at 2.60 eV. It is over 1 at the plasmon, so no clear window, in which it would stay under 1, opens there.", "Between 0.5 and 5 eV, a small sphere of it in water absorbs with its most prominent peak at 2.53 eV, where its cross-section for each volume is 222 μm² per μm³ and ε is −3.6 + 1.2i. The sphere's plasmon needs ε₁ near −3.5 and a small ε₂.", "The remaining notes are on the crystal's structure and ground state.", "The magnetic order is undecided, since the lowest states are too close to rank with confidence. Only some starts reach its moments, and DFT often gives such a metal moments that the real one lacks, so this one's may not be real."]}, "run_times": {"this_property": ["r²SCAN single point with independent-particle optics (16 atoms, 512 k-points, 100 empty bands, spin-polarised): 20 min on 16 vCPUs (AMD EPYC)."]}}